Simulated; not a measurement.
{"formula": "CaH4As2O8", "space_group": "P-1", "property": "Bader charges", "method": {"name": "r²SCAN, with Bader's analysis of the density", "program": "our DFT code", "known_error": "In our tests on over 100 crystals, our DFT code's and VASP's mean charges of an element differed by 0.01 e in the median, and by about 0.3 e at most, in perchlorates, where our DFT code's match a calculation with all the electrons."}, "notes": ["A Bader charge is not an oxidation state: in a salt it's usually smaller, and in an alloy it also counts how the atoms share the space.", "Our own script averages the atoms' charges, and gives any maximum of the density on a bond between two like atoms of a non-metal or metalloid to those atoms.", "The remaining notes are on the crystal's structure and ground state.", "The gap in r²SCAN is typically 20 to 30% too narrow, by our tests."], "values": {"mean_charges_e": {"Ca": 1.69, "H": 0.65, "As": 2.83, "O": -1.25}, "mean_basin_volumes_Å3": {"Ca": 12.1, "H": 1.5, "As": 7.8, "O": 16.2}}, "structure": {"cell": {"a": 5.724, "b": 7.681, "c": 8.545, "alpha": 110.28, "beta": 109.77, "gamma": 92.68}, "sites": [["Ca", "2i", 0.1866, 0.8116, 0.4163], ["H", "1a", 0, 0, 0], ["H", "1h", 0.5, 0.5, 0.5], ["H", "2i", 0.1401, 0.6056, 0.7614], ["H", "2i", 0.2243, 0.4841, 0.0085], ["H", "2i", 0.4227, 0.1766, 0.0691], ["As", "2i", 0.1704, 0.2326, 0.3135], ["As", "2i", 0.4851, 0.239, 0.8427], ["O", "2i", 0.0251, 0.0924, 0.3759], ["O", "2i", 0.0327, 0.4331, 0.3284], ["O", "2i", 0.1607, 0.1361, 0.1012], ["O", "2i", 0.2201, 0.3248, 0.8131], ["O", "2i", 0.2616, 0.5987, 0.1206], ["O", "2i", 0.4237, 0.7908, 0.9539], ["O", "2i", 0.4714, 0.3325, 0.4564], ["O", "2i", 0.497, 0.9405, 0.3267]], "relaxed_in": "r²SCAN", "starting_structure": "a measured one from the Crystallography Open Database"}, "ground_state": {"method": "r²SCAN", "program": "our DFT code", "energy_above_hull_meV_per_atom": 23, "magnetic_order": "none"}, "run_times": {"this_property": ["Our DFT code, r²SCAN single point with Bader charges (30 atoms, 140 k-points): 20 s on 16 vCPUs (AMD EPYC)."]}}